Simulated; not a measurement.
{"formula": "LaYCu", "space_group": "I4mm", "property": "Bader charges", "method": {"name": "r²SCAN, with Bader's analysis of the density", "program": "our DFT code", "known_error": "In our tests on over 100 crystals, our DFT code's and VASP's mean charges of an element differed by 0.01 e in the median, and by about 0.3 e at most, in perchlorates, where our DFT code's match a calculation with all the electrons."}, "notes": ["A Bader charge is not an oxidation state: in a salt it's usually smaller, and in an alloy it also counts how the atoms share the space.", "Our own script averages the atoms' charges, and gives any maximum of the density on a bond between two like atoms of a non-metal or metalloid to those atoms.", "Electrons between the atoms, as in an electride, count as an atom's unless the density has a maximum there."], "values": {"mean_charges_e": {"La": 0.67, "Y": 1.01, "Cu": -1.68}, "mean_basin_volumes_Å3": {"La": 30.7, "Y": 23.6, "Cu": 27.7}}, "structure": {"cell": {"a": 3.566, "c": 12.899}, "sites": [["La", "2a", 0, 0, 0], ["Y", "2a", 0, 0, 0.2665], ["Cu", "2a", 0, 0, 0.6529]], "relaxed_in": "r²SCAN", "starting_structure": "a calculated one from the Alexandria database"}, "ground_state": {"method": "r²SCAN", "program": "our DFT code", "energy_above_hull_meV_per_atom": 80, "magnetic_order": "none"}, "run_times": {"this_property": ["Our DFT code, r²SCAN single point with Bader charges (3 atoms, 2,700 k-points): 20 s on 4 vCPUs (AMD EPYC)."]}}